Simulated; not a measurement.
{"title": "The residual resistivity of RhAl (CsCl type) with a long-range order of 0.75", "composition, at.%": {"Rh": 50.0, "Al": 50.0}, "the perfect crystal": "RhAl (CsCl type), Pm-3m (221)", "series": ["The residual resistivity of RhAl (CsCl type) as it loses its order", "The residual resistivity of aluminides with a long-range order of about 0.75"], "method": "The Kubo–Greenwood formula, summed by our own script on the levels and velocities of plane-wave PAW DFT in VASP 6.6.1, in r²SCAN, PBEsol and LDA, all on structures that PBEsol relaxed at 400 eV on 2×2×2 k-points. Each method has one self-consistent run on each cell, on 8 other inequivalent k-points, at 400 eV, with a Gaussian smearing of 0.1 eV and the PBE PAW datasets Al and Rh. The runs have no spin, and no moments were tried. A periodic cell conducts perfectly by itself, so each one's conductivity, as a mean over directions, was summed with an added scattering rate η of 0.1 to 0.5 eV (a Lorentzian's half width), and fitted to 1/(ρ + aη) + cη. The result is the cells' mean ρ, and the extrapolation is our own. The atoms are at rest, so it leaves out phonons, as well as grain boundaries, surfaces, spin–orbit coupling and localisation beyond the cell.", "structures found by": "Three supercells of different shapes each had 106 Rh and 106 Al sites. In each, 13 random atoms of each element swapped places. The long-range order is 1 less the shares of each element's sites that hold the other, so that 0 is random. Each cell was shaken and relaxed on the learned potential PET-MAD, and PBEsol then relaxed its atoms and its cell. The disorder is frozen in, and wasn't annealed. We didn't calculate whether the crystal would hold so much, or would hold it in this form, so a real film may instead have other defects, clusters or a second phase.", "our tests": "We compared about 680 of our results with about 3 defects for each 100 sites, in PBEsol, with the dilute limit by another method and program, which they needn't match exactly. In hosts with ample carriers, about 530 defects with no spin gave a median of 0.99 times that limit, with four fifths between 0.78 and 1.22 times, and all between 0.3 and 2.5. Another 70 weak scatterers, whose limit is under 5 µΩ·cm, gave 0.8 to 2.3 times, and 34 that were run with spin 0.2 to 1.9. In semimetals and other hosts with few carriers, 46 gave 0.1 to 3.3 times. That leaves out the cases that we call unresolved and ten whose guests lay in another place, and no larger amount was compared. The functionals share these errors, so their spread is no bound on them.", "lab check": "This method narrowly passed its lab check on crystals. r²SCAN (or PBEsol, for three with moments) was off by a factor of 1.32 on average, where our limit for passing is 1.35, against the measured residual resistivities of 21 crystals with 2 to 26% of vacancies or solutes. It gave 0.6 to 1.3 times the measured value, but 3.5 times for one nitride whose perfect crystal is unstable. It put in the right order all ten pairs that differ only in amount, and whose measured values differ by over 20%. None had interstitials or exchanged atoms, and none was of NiAl, TiN, Ru, Mo, Rh or Ir.", "results": {"r²SCAN": {"the residual resistivity, in µΩ·cm": 190, "the same from each cell alone, µΩ·cm": [170, 194, 206], "the same from η of 0.2 to 0.6 eV, µΩ·cm": 187, "the same for the perfect crystal, which should give zero, µΩ·cm": 0.7, "states at the Fermi level, per eV and atom": 0.38, "the perfect crystal's states there": 0.23, "energy over the perfect crystal, eV per atom": 0.254}, "PBEsol": {"the residual resistivity, in µΩ·cm": 180, "the same from each cell alone, µΩ·cm": [163, 183, 194], "the same from η of 0.2 to 0.6 eV, µΩ·cm": 178, "the same for the perfect crystal, which should give zero, µΩ·cm": 0.7, "states at the Fermi level, per eV and atom": 0.42, "the perfect crystal's states there": 0.25, "energy over the perfect crystal, eV per atom": 0.243}, "LDA": {"the residual resistivity, in µΩ·cm": 178, "the same from each cell alone, µΩ·cm": [161, 181, 192], "the same from η of 0.2 to 0.6 eV, µΩ·cm": 176, "the same for the perfect crystal, which should give zero, µΩ·cm": 0.7, "states at the Fermi level, per eV and atom": 0.42, "the perfect crystal's states there": 0.25, "energy over the perfect crystal, eV per atom": 0.248}}, "the methods' range, as % of their mean": 7, "the relaxed cells, in PBEsol": {"density, g/cm³": 7.98, "the perfect crystal's density, g/cm³": 8.22, "swelling over the perfect crystal with as many sites, % by volume (unsure by 0.5 points or more)": 3.1, "the largest principal strain of any cell against the perfect crystal, at equal volumes, % (unsure by up to 2 points)": 2.0, "rms move of the atoms from their sites, Å": 0.2, "shortest and typical distance from an atom of the first element to the nearest of the second, Å": {"Al–Al": [2.53, 2.72], "Al–Rh": [2.33, 2.5], "Rh–Rh": [2.54, 2.76]}}, "the first cell": {"vectors, Å": [[-0.016, -12.06, 5.984], [2.985, -6.021, -11.959], [15.002, 3.036, 2.996]], "atoms, Å": [["Al", 4.31, -10.69, -7.37], ["Al", 4.27, -16.93, -4.5], ["Al", 4.66, -13.43, -4.71], ["Al", 4.55, -13.36, -1.52], ["Al", 4.49, -10.47, -4.53], ["Al", 4.52, -10.46, -1.52], ["Al", 4.33, -10.28, 1.31], ["Al", 3.08, -12.0, 2.96], ["Al", 4.62, -10.66, 4.75], ["Al", 4.4, -7.44, -7.53], ["Al", 4.46, -7.5, -4.56], ["Al", 4.5, -7.47, -1.51], ["Al", 7.31, -13.73, -6.79], ["Al", 4.34, -4.67, -7.45], ["Al", 4.54, -4.46, -4.53], ["Al", 4.43, -4.54, -1.43], ["Al", 3.16, -6.26, 3.28], ["Al", 7.66, -10.47, -7.42], ["Al", 4.64, -13.68, 1.31], ["Al", 4.51, -1.6, -1.41], ["Al", 4.39, -1.51, 1.47], ["Al", 7.64, -16.64, -4.45], ["Al", 5.93, -15.19, -3.02], ["Al", 7.49, -13.47, -1.47], ["Al", 7.54, -10.47, -4.48], ["Al", 7.58, -10.46, -1.46], ["Al", 7.6, -10.37, 1.38], ["Al", 6.13, -12.09, 2.83], ["Al", 7.59, -10.32, 4.54], ["Al", 5.93, -9.06, -8.85], ["Al", 7.56, -7.4, -7.4], ["Al", 7.47, -7.42, -4.49], ["Al", 7.38, -7.5, -1.57], ["Al", 7.48, -7.5, 1.64], ["Al", 5.67, -8.73, 3.04], ["Al", 10.45, -13.52, -4.48], ["Al", 7.71, -4.51, -7.29], ["Al", 7.33, -4.52, -1.57], ["Al", 7.33, -4.47, 1.62], ["Al", 7.5, -4.57, 4.5], ["Al", 7.6, -1.62, -1.43], ["Al", 7.5, -1.54, 1.53], ["Al", 10.51, -7.53, -7.48], ["Al", 10.54, -4.51, -10.35], ["Al", 10.52, -13.45, -1.45], ["Al", 10.46, -10.55, -4.38], ["Al", 10.51, -10.56, 1.43], ["Al", 10.48, -7.5, -4.45], ["Al", 10.56, -7.57, -1.57], ["Al", 10.57, -7.49, 1.55], ["Al", 10.43, -7.52, 4.51], ["Al", 13.51, -13.51, -4.45], ["Al", 10.55, -4.5, -7.45], ["Al", 10.47, -4.5, -4.45], ["Al", 10.61, -4.41, -1.49], ["Al", 8.96, -5.97, 0.01], ["Al", 10.6, -4.46, 1.55], ["Al", 10.49, -4.52, 4.48], ["Al", 10.37, -1.45, -4.27], ["Al", 10.32, -1.63, 1.33], ["Al", 13.41, -7.64, -7.41], ["Al", 10.46, 1.59, 1.36], ["Al", 13.59, -13.62, -1.53], ["Al", 13.38, -10.59, -4.58], ["Al", 13.21, -10.48, -1.52], ["Al", 13.43, -10.36, 1.58], ["Al", 13.45, -10.45, 4.41], ["Al", 13.46, -7.53, -4.51], ["Al", 13.47, -7.49, -1.46], ["Al", 13.54, -7.49, 1.5], ["Al", 13.52, -7.49, 4.46], ["Al", 13.43, -7.54, 7.59], ["Al", 13.43, -4.45, -7.38], ["Al", 13.42, -4.61, -4.49], ["Al", 13.49, -4.55, -1.49], ["Al", 13.51, -4.48, 1.48], ["Al", 13.49, -4.5, 4.45], ["Al", 16.6, -10.61, -4.55], ["Al", 13.42, -1.55, -4.5], ["Al", 13.54, -1.53, -1.65], ["Al", 13.64, -1.52, 1.53], ["Al", 13.53, -1.62, 4.53], ["Al", 11.98, -0.14, -0.14], ["Al", 13.48, 1.52, 1.41], ["Al", 11.87, -0.04, 2.99], ["Al", 16.39, -4.43, -7.38], ["Al", 16.64, -10.68, -1.4], ["Al", 14.8, -11.88, 0.03], ["Al", 16.61, -10.44, 1.49], ["Al", 1.44, -13.52, 1.4], ["Al", 16.49, -7.54, -4.55], ["Al", 15.03, -9.15, -2.96], ["Al", 16.52, -7.47, -1.45], ["Al", 1.49, -10.57, -1.53], ["Al", 1.35, -10.5, 4.43], ["Al", 16.51, -4.72, -4.57], ["Al", 16.51, -4.57, -1.48], ["Al", 1.43, -7.5, -1.6], ["Al", 1.63, -7.82, 1.61], ["Al", 16.59, -1.32, -4.7], ["Al", 15.13, -3.01, -3.14], ["Al", 1.54, -4.39, -4.53], ["Al", 1.46, -4.51, -1.66], ["Al", 1.62, -4.76, 1.51], ["Al", 1.41, -1.54, -1.65], ["Al", 0.26, -2.82, 0.32], ["Rh", 0.04, -6.13, 2.95], ["Rh", 14.92, 2.85, 2.95], ["Rh", 2.93, -15.16, -5.95], ["Rh", 3.35, -14.97, -3.03], ["Rh", 2.79, -12.08, -5.96], ["Rh", 3.03, -12.02, -3.06], ["Rh", 3.04, -12.05, -0.05], ["Rh", 3.0, -9.22, -9.04], ["Rh", 2.96, -9.04, -6.01], ["Rh", 3.01, -9.02, -3.08], ["Rh", 2.92, -8.99, -0.28], ["Rh", 4.23, -7.46, 1.51], ["Rh", 3.33, -9.21, 3.4], ["Rh", 2.81, -6.12, -8.93], ["Rh", 2.8, -6.03, -6.02], ["Rh", 2.96, -6.0, -3.13], ["Rh", 2.88, -6.03, -0.24], ["Rh", 4.12, -4.58, 1.75], ["Rh", 3.0, -2.99, -6.06], ["Rh", 2.97, -2.89, -3.11], ["Rh", 2.82, -3.07, -0.17], ["Rh", 2.92, -0.15, -0.25], ["Rh", 5.81, -15.5, -5.72], ["Rh", 7.27, -13.67, -4.31], ["Rh", 6.07, -11.74, -6.0], ["Rh", 6.0, -11.81, -2.98], ["Rh", 6.0, -11.87, 0.05], ["Rh", 5.96, -8.93, -6.16], ["Rh", 5.96, -8.94, -3.05], ["Rh", 6.04, -8.93, 0.03], ["Rh", 7.37, -7.72, 4.33], ["Rh", 6.08, -9.14, 6.17], ["Rh", 6.18, -5.72, -8.83], ["Rh", 5.93, -6.03, -5.99], ["Rh", 7.42, -4.38, -4.53], ["Rh", 5.9, -6.0, -3.02], ["Rh", 6.03, -6.01, 0.04], ["Rh", 5.98, -5.97, 3.02], ["Rh", 5.92, -3.07, -6.36], ["Rh", 7.38, -1.69, -4.46], ["Rh", 5.86, -3.02, -2.84], ["Rh", 5.94, -3.04, 0.1], ["Rh", 5.95, -2.89, 3.04], ["Rh", 6.01, -0.12, 0.04], ["Rh", 9.08, -15.05, -2.9], ["Rh", 9.02, -11.99, -5.94], ["Rh", 8.96, -12.05, -2.97], ["Rh", 10.44, -10.51, -1.42], ["Rh", 8.96, -12.1, 0.08], ["Rh", 8.71, -11.89, 3.02], ["Rh", 10.58, -10.68, 4.6], ["Rh", 9.01, -8.97, -5.94], ["Rh", 8.94, -8.95, -3.0], ["Rh", 8.99, -8.73, -0.03], ["Rh", 9.17, -9.02, 2.9], ["Rh", 9.01, -8.95, 6.08], ["Rh", 9.07, -6.0, -8.91], ["Rh", 9.09, -6.02, -5.91], ["Rh", 9.0, -6.0, -2.88], ["Rh", 9.05, -5.97, 2.94], ["Rh", 9.15, -2.96, -5.98], ["Rh", 9.0, -3.17, -2.9], ["Rh", 10.39, -1.37, -1.53], ["Rh", 8.94, -3.28, 0.04], ["Rh", 9.0, -3.03, 3.0], ["Rh", 8.83, 0.05, 0.07], ["Rh", 12.03, -15.05, -2.93], ["Rh", 11.95, -12.05, -5.98], ["Rh", 12.0, -12.08, -2.99], ["Rh", 12.13, -12.08, 0.01], ["Rh", 12.12, -12.05, 2.91], ["Rh", 11.94, -9.06, -5.98], ["Rh", 12.03, -8.98, -3.05], ["Rh", 12.01, -8.92, 0.04], ["Rh", 12.02, -8.94, 3.02], ["Rh", 12.0, -8.89, 5.99], ["Rh", 12.12, -6.04, -8.95], ["Rh", 11.98, -6.05, -5.98], ["Rh", 12.0, -6.02, -2.98], ["Rh", 11.97, -5.99, 0.01], ["Rh", 12.02, -5.98, 2.98], ["Rh", 11.95, -5.97, 5.94], ["Rh", 11.99, -2.99, -5.94], ["Rh", 12.06, -3.04, -2.99], ["Rh", 12.1, -2.95, -0.01], ["Rh", 12.0, -2.89, 2.96], ["Rh", 14.95, -15.23, -3.01], ["Rh", 16.21, -13.32, -1.24], ["Rh", 14.94, -11.8, -3.05], ["Rh", 15.03, -12.02, 2.78], ["Rh", 14.95, -9.06, -5.94], ["Rh", 15.0, -9.13, -0.08], ["Rh", 15.04, -8.97, 2.98], ["Rh", 1.72, -10.5, 1.66], ["Rh", 14.93, -9.05, 5.96], ["Rh", 14.94, -6.12, -6.05], ["Rh", 14.98, -6.08, -2.98], ["Rh", 15.0, -6.02, -0.03], ["Rh", 14.99, -6.0, 2.94], ["Rh", 14.86, -6.05, 5.95], ["Rh", 4.62, -13.63, -7.39], ["Rh", 14.92, -3.15, -5.78], ["Rh", 15.01, -2.97, -0.14], ["Rh", 15.01, -3.01, 2.99], ["Rh", 14.87, 0.02, -0.15], ["Rh", 4.76, -7.49, -10.19]]}, "run_times": ["relaxations with the learned potential PET-MAD, and not DFT, 4 runs (212 atoms): 36 to 1,124 s each on 4 vCPUs (AMD EPYC).", "PBEsol relaxation, in VASP, 4 runs (212 atoms): 643 to 5,223 s each on 32 vCPUs (AMD EPYC).", "r²SCAN single point with optical matrix elements, in VASP, 6 runs (212 atoms): 1,139 to 6,703 s each on 32 vCPUs (AMD EPYC, Intel Xeon).", "PBEsol single point with optical matrix elements, in VASP, 6 runs (212 atoms): 793 to 3,863 s each on 32 vCPUs (AMD EPYC, Intel Xeon).", "LDA single point with optical matrix elements, in VASP, 6 runs (212 atoms): 850 to 1,674 s each on 32 vCPUs (AMD EPYC, Intel Xeon)."]}